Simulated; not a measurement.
{"step": "CH3C(O)CHC(CH2)O* → CH3C(O)CHCCH2* + O*", "face": "Al₃Sc(111)", "about": "Part of a network of reactions for the thermal atomic layer deposition of Al3Sc on itself. The slab was cut from the crystal at rev-vdW-DF2's lattice (a = 4.094 Å), and is 7.3 Å thick, with its lowest 50% of atoms held and Al and Sc outermost. In rev-vdW-DF2 it had the lowest surface energy of 9 endings of 5 low-index faces that aren't polar, each in its smallest cell, at chemical potentials midway between those of the film's equilibria with its two neighbouring solids. In rev-vdW-DF2's tests of this slab with Cl, CO and an adatom, a finer k-mesh than the energies' moved an energy of adsorption by up to 0.03 eV (2.3%), a wider cell (where the site was the same) by 0.04 eV (2.8%), and more held layers by 0.11 eV (7.6%), where the percentages are of those energies' mean size.", "method": "Plane-wave PAW DFT in our DFT code. rev-vdW-DF2 made the structures and vibrations, from starts that learned potentials proposed, and r²SCAN+rVV10, optB88-vdW and RPBE are single points on those structures. optB88-vdW is close kin to rev-vdW-DF2, so their agreement shows little, and RPBE has no dispersion, so it binds large fragments too weakly. A star marks what is adsorbed. Each fragment is alone in its cell on a clean face, where a film that grows is crowded and rough. Energies are electronic, with no zero-point energy unless they say so. The slab is Al48Sc16, with its lowest 32 atoms held, in a cell of 1.16 nm² by 25 Å, with a dipole correction. Its k-mesh is 2×2 shifted for structures and 3×3 shifted for energies, which are extrapolated from a Gaussian smearing of 0.2 eV. Each energy had a search for lower electronic states. rev-vdW-DF2's also tested for a magnet, and the other methods have spin only where it found one. Wavenumbers are with the slab held still, so by the reduced mass the stretch of a bond to one of its atoms is too low, by up to about half where that atom is much the lighter. Reactants and products are each at their lowest found, and apart, from runs that aren't among those timed here. Atoms count as bonded within 1.22 times the sum of their covalent radii plus 0.1 Å, and hollows of different stacking aren't told apart.", "search": "The learned potential PET-MAD began 18 scans and 40 guesses with the bonds half made, and refined the lowest, which it also tried at 24 other places. Another learned potential climbed from 32 copies of the lowest tops. DFT tried 2 of the lowest paths, and a lower one may exist. Moves between sites and conformers are taken to be faster than the step. One calculator jumped between all these structures, which is the likely cause of any warning on its trajectory's energy.", "known_errors": ["Against 15 barriers of small molecules on Ru, Rh, Ir and NiAl, derived from measurements (three are those of functionals that match molecular beams, one of them RPBE), the mean absolute error was 0.41 eV (46% of the mean size) in rev-vdW-DF2, 0.50 (55%) in r²SCAN+rVV10, 0.35 (39%) in optB88-vdW and 0.16 (18%) in RPBE. On average rev-vdW-DF2 put the 7 from the gas 0.56 eV (77%) too low, the 5 splittings on the surface 0.29 eV (31%) too low and the 3 recombinations 0.28 eV (22%) too high. In rev-vdW-DF2, 29 differences between them of over 0.2 eV (0.87 on average) were 58% off, and 86% had the right sign. So rev-vdW-DF2 missed our pass mark (0.2 eV and 25%, with differences under 50% off and 85% right in sign). RPBE met it. Trends between faces are barely tested. No measured case had a halogen, a precursor or a large ligand, or was on Mo or a silicide.", "A random 162 steps were searched again on PET-MAD alone, about three times as hard and from another seed. In rev-vdW-DF2 its top was over 0.1 eV lower (about 14% of a typical barrier) in 24, and that much higher in 11. Only 10 of the lower ones were converged saddles that lead to the products, and those were at most 0.5 eV lower.", "As a test of the program alone, VASP made r²SCAN+rVV10 single points on the same structures for 1099 steps of smaller fragments without spin. Its barriers differed from our DFT code's by a mean 0.004 eV (0.6% of their mean size), and by at most 0.03."], "outcome": "The top is a saddle that was converged on DFT's forces, with a negative curvature along its mode. DFT relaxations from its two sides gave the structures before and after it. Those could stop at 0.05 eV/Å, so either may be a shelf and no true minimum.", "top_above_the_reactants_eV": {"rev-vdW-DF2": 0.46, "r²SCAN+rVV10": 0.44, "optB88-vdW": 0.41, "RPBE": 0.72, "range": "0.31 eV, 61% of their mean size (0.05 eV without RPBE)"}, "reaction_energy_eV": {"rev-vdW-DF2": -1.44, "r²SCAN+rVV10": -1.49, "optB88-vdW": -1.48, "RPBE": -1.26, "range": "0.23 eV, 16% of their mean size (0.05 eV without RPBE)", "signs": "agree"}, "rates": {"about": "By transition-state theory, at kT/h over the highest in free energy of the top and the two sides, with no tunnelling, diffusion or count of equivalent paths. Where two fragments meet, a constant is per site, and is to be multiplied by both coverages. The adsorbate's atoms vibrate harmonically on a rigid slab, with imaginary modes and those under 50 cm⁻¹ raised to that, which understates the entropy of what is loosely bound.", "°C": [200, 300, 400], "forward": {"rev-vdW-DF2_zero_point_change_to_the_top_eV": -0.07, "rev-vdW-DF2_prefactor_over_the_top_at_300_°C_per_s": "8.8e+11", "log10_rate_constant_per_s": {"rev-vdW-DF2": [7.8, 8.5, 9.1], "r²SCAN+rVV10": [8.1, 8.8, 9.2], "optB88-vdW": [8.3, 9.0, 9.4], "RPBE": [5.1, 6.3, 7.2], "range": [3.2, 2.7, 2.2], "range_without_RPBE": [0.5, 0.5, 0.3]}}, "backward": {"rev-vdW-DF2_zero_point_change_to_the_top_eV": 0.03, "rev-vdW-DF2_prefactor_over_the_top_at_300_°C_per_s": "2.6e+12", "log10_rate_constant_per_s": {"rev-vdW-DF2": [-8.1, -4.5, -2.0], "r²SCAN+rVV10": [-8.4, -4.7, -2.2], "optB88-vdW": [-8.0, -4.5, -2.0], "RPBE": [-8.9, -5.2, -2.6], "range": [0.9, 0.7, 0.6], "range_without_RPBE": [0.4, 0.2, 0.2]}}}, "in_rev-vdW-DF2": {"apart": {"CH3C(O)CHC(CH2)O*": "O to 2 Al and 1 Sc; O to 1 Al and 1 Sc", "CH3C(O)CHCCH2*": "C to 1 Al and 1 Sc; C to 2 Al and 1 Sc; O to 1 Al and 1 Sc", "O*": "O to 2 Al and 1 Sc"}, "along_the_path": {"before": {"eV_against_the_top_on_the_structures_mesh": -0.01, "parting_C4–O5_Å": 1.61, "bonded": "C to 1 Al and 1 Sc; H to 1 Sc; C to 2 Al; O to 2 Al and 1 Sc; O to 1 Al and 1 Sc"}, "top": {"eV_against_the_top_on_the_structures_mesh": 0.0, "parting_C4–O5_Å": 1.75, "bonded": "C to 1 Al and 1 Sc; H to 1 Sc; C to 2 Al; O to 2 Al and 1 Sc; O to 1 Al and 1 Sc"}, "after": {"eV_against_the_top_on_the_structures_mesh": -1.12, "parting_C4–O5_Å": 2.84, "bonded": "C to 1 Al and 1 Sc; H to 1 Sc; C to 1 Al; O to 2 Al and 1 Sc; O to 1 Al and 1 Sc"}}, "at_the_top": {"bonds_to_the_slab_Å": {"C1–Al(s)": [2.13], "C1–Sc(s)": [2.51], "H3–Sc(s)": [2.23], "C4–Al(s)": [2.11, 2.54], "O5–Al(s)": [1.82, 1.87], "O5–Sc(s)": [2.47], "O13–Al(s)": [1.92], "O13–Sc(s)": [2.15]}, "own_bonds_Å": {"C1–C4": 1.5, "C4–O5": 1.75, "C4–C6": 1.45, "C6–C8": 1.35, "C8–C9": 1.49, "C8–O13": 1.37}, "bader_charge_e": -3.22, "bader_charges_e": {"C1": -0.61, "C4": -0.36, "O5": -1.46, "C6": -0.01, "C8": 0.48, "C9": 0.04, "O13": -1.37}, "work_function_eV": {"clean": 4.43, "with_it": 3.71}, "d_band_centre_of_the_bonded_atoms_when_clean_eV": 1.95, "largest_move_of_a_slab_atom_Å": 0.29, "wavenumbers_cm-1": "276i 74 125 166 183 203 244 249 273 298 371 438 457 517 552 570 631 699 756 903 950 990 1003 1020 1067 1147 1174 1281 1361 1382 1414 1424 1598 2823 2894 2928 2976 3037 3067", "structure_Å": "C1 0.00 0.00 1.64; H2 0.31 -0.73 2.42; H3 0.49 0.96 1.92; C4 -1.48 0.17 1.53; O5 -1.83 -1.31 0.68; C6 -2.33 0.13 2.71; H7 -1.88 0.17 3.70; C8 -3.68 0.04 2.58; C9 -4.69 0.05 3.67; H10 -5.42 0.86 3.49; H11 -5.25 -0.89 3.69; H12 -4.22 0.22 4.65; O13 -4.20 -0.10 1.32; Sc(s) 1.09 1.31 -0.20; Al(s) -0.14 -1.23 -0.10; Al(s) -1.87 1.56 0.00; Sc(s) -1.83 -3.63 -0.17; Al(s) -3.48 -1.21 -0.08; Sc(s) -4.80 1.34 -0.15"}}, "run_times": ["a search for a fragment's poses with the learned potential PET-MAD (77 atoms): 587 s on 16 vCPUs (AMD EPYC).", "a search for a step's saddles with the learned potential PET-MAD (77 atoms): 1,102 s on 16 vCPUs (AMD EPYC).", "rev-vdW-DF2 search for a saddle and its ends in our DFT code, with the learned potential PET-MAD choosing the steps (77 atoms): 298 s on 16 vCPUs (AMD EPYC).", "rev-vdW-DF2 relaxation of a slab in our DFT code (64 atoms): 17 s on 16 vCPUs (AMD EPYC).", "rev-vdW-DF2 single point on a slab in our DFT code, with a search for lower electronic states, 3 runs (64 to 77 atoms): 14 to 788 s each on 16 vCPUs (AMD EPYC, Intel Xeon).", "r²SCAN+rVV10 single point on a slab in our DFT code, with a search for lower electronic states, 2 runs (64 to 77 atoms): 59 to 108 s each on 16 vCPUs (AMD EPYC, Intel Xeon).", "optB88-vdW single point on a slab in our DFT code, with a search for lower electronic states, 2 runs (64 to 77 atoms): 23 to 55 s each on 16 vCPUs (AMD EPYC).", "RPBE single point on a slab in our DFT code, with a search for lower electronic states, 2 runs (64 to 77 atoms): 12 to 34 s each on 16 vCPUs (AMD EPYC).", "searches for saddles and their ends with a learned potential, and not DFT (77 atoms): 11 s on one shared H100.", "rev-vdW-DF2 force constants of an adsorbate by finite differences in our DFT code, 3 runs (77 atoms): 256 to 702 s each on 16 vCPUs (AMD EPYC, Intel Xeon)."]}